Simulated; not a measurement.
{"material": "amorphous Zr₆₁Ta₃₉ oxide", "family": "amorphous high-κ oxides", "design": {"base": "Zr", "second": "Ta", "second_percent": 39, "third": null, "third_percent": 0, "fourth": null, "fourth_percent": 0, "nitrogen": 0}, "nominal_atomic_percent": {"O": 68.7, "Ta": 12.21, "Zr": 19.09}, "method": "One cell of this glass, which learned potentials quenched from the melt and DFT then relaxed. One cell's values scatter about the glass's. Springs kept the hot anions from pairing. So fast a quench leaves more disorder than a real glass has, and the composition may really crystallise or unmix. VASP then calculated the cells in r²SCAN+rVV10 at one k-point, without spin. A cell counts as relaxed if no force is over 0.15 eV/Å. A learned potential proposes how the ions follow a strain or a field, and directions in which it slides are pinned. That can leave one cell's modulus a fifth too high. The moduli are Voigt's averages, an upper bound. Neighbours are counted within 1.32 times the cation's usual distance to its three nearest anions, and their means are over the cations. The mean bond length averages each kind of bond's median. The formation energy is from the elements' crystals and molecules, whose runs had their own cutoff and k-meshes, with no correction. The electrons' responses are plain r²SCAN's. The spectrum is of independent electrons on a finer mesh, with the empty bands raised by HSE06's shift. Tauc's line is fitted where α is 30,000 to 200,000 per cm, and no gap is given where it ends well below the cells' lowest transitions. The index is at 633 nm, from ε∞ in a finite field, with that spectrum's dispersion.", "check_against_measurements": {"summary": "Against measurements on dense films and bulk glasses of oxides and oxynitrides, this method's mean error, and its root-mean-square error in a change, were: density 1% low and 5% (45 cases); Young's modulus 18% low and 21% (29 cases); index 1% high and 3% (34 cases); dielectric constant κ 3% low and 37% (76 cases); Tauc gap 13% low and 23% (31 cases, and 1 with no value). Over amorphous materials of all sorts, they were 1% high and 2% for 50 bond lengths, and 1% high and 13% for 53 coordination numbers. No formation energy or thermal conductivity was compared.", "properties": {"density": {"bar": "met", "least_change_taken_as_resolved": "12%"}, "Young's modulus": {"bar": "missed, with an error in a change of 21% (23% among films), against a bar of 11% and 64% for predicting no change", "least_change_taken_as_resolved": "26%"}, "refractive index": {"bar": "missed, with an error in a change of 4.1% among films, against a bar of 3.5% and 19% for predicting no change", "least_change_taken_as_resolved": "7%"}, "dielectric constant κ": {"bar": "missed, with an error in a change of 37% (45% among films), against a bar of 15% and 90% for predicting no change", "least_change_taken_as_resolved": "57%"}, "Tauc gap": {"bar": "missed, with an error in a change of 23%, against a bar of 9% and 39% for predicting no change", "least_change_taken_as_resolved": "26%"}, "mean bond length": {"bar": "missed, with an error in a change of 2.7% among films, against a bar of 2% and 22% for predicting no change", "least_change_taken_as_resolved": "4%"}, "mean coordination number": {"bar": "missed, with an error in a change of 13% (15% among films), against a bar of 10% and 69% for predicting no change", "least_change_taken_as_resolved": "17%"}}}, "known_limit": "In the comparison with measurements, five of nine films with much La or Zr had a calculated κ of 1.6 to 1.8 times the measured one, though two of LaLuO₃ had a third too little. So a rise in κ that comes from adding either may not be real.", "atoms_in_the_cell": {"O": 68, "Ta": 12, "Zr": 19}, "density_g_per_cm3": 6.401, "youngs_modulus_gpa": 130.571, "mean_coordination": 6.29, "mean_bond_length_angstrom": 2.079, "formation_energy_ev_per_atom": -3.396, "bulk_modulus_gpa": 99.61, "shear_modulus_gpa": 50.944, "failures": [], "structure_from_the_learned_potential": {"cubic_cell_side_angstrom": 10.908, "positions_angstrom": {"O": [[7.844, 3.39, 8.374], [2.784, 6.703, 9.331], [3.804, 10.298, 7.039], [3.722, 6.249, 0.799], [4.364, 5.607, 5.824], [6.351, 0.367, 6.451], [2.583, 7.738, 6.755], [7.439, 10.179, 8.731], [9.313, 0.847, 1.192], [4.645, 1.763, 5.023], [5.183, 0.03, 0.892], [0.626, 2.51, 8.339], [7.777, 9.534, 0.866], [7.447, 3.016, 1.159], [1.619, 10.074, 8.63], [9.245, 6.68, 1.393], [0.116, 5.37, 9.817], [0.822, 0.465, 6.618], [10.243, 9.911, 9.524], [4.686, 4.983, 8.467], [5.201, 8.366, 1.53], [8.321, 2.053, 6.148], [0.706, 2.509, 2.462], [5.418, 2.018, 8.111], [8.75, 1.503, 3.635], [9.791, 4.509, 3.071], [6.932, 5.382, 7.107], [2.278, 3.939, 10.485], [10.563, 3.137, 0.242], [6.708, 3.622, 4.966], [4.957, 7.45, 8.036], [5.406, 7.09, 3.667], [10.876, 2.66, 5.082], [5.755, 2.063, 2.87], [10.155, 4.314, 7.273], [3.501, 2.647, 1.848], [0.512, 7.586, 10.869], [2.242, 0.146, 1.412], [6.126, 6.482, 10.619], [4.386, 10.088, 3.375], [3.658, 1.805, 10.387], [7.875, 8.163, 3.337], [8.545, 5.067, 10.103], [10.62, 7.346, 3.727], [10.186, 10.204, 4.127], [8.779, 7.651, 9.355], [7.065, 10.559, 3.63], [6.814, 1.208, 10.211], [10.761, 9.53, 1.761], [0.88, 5.072, 5.155], [8.321, 5.843, 5.044], [5.316, 9.345, 9.551], [0.023, 8.641, 6.939], [5.554, 8.852, 5.425], [9.363, 1.556, 9.152], [1.444, 5.225, 2.087], [2.302, 4.758, 7.681], [7.198, 5.588, 2.734], [4.791, 4.738, 3.212], [9.369, 0.072, 7.197], [1.708, 9.571, 4.873], [0.875, 0.828, 10.344], [7.634, 8.339, 6.869], [2.988, 2.31, 7.229], [5.454, 3.736, 10.368], [2.274, 8.551, 2.457], [2.989, 8.987, 10.869], [2.479, 3.284, 4.448]], "Ta": [[3.599, 9.804, 1.661], [0.68, 8.887, 3.426], [5.915, 8.973, 3.662], [0.749, 4.192, 3.482], [9.709, 6.591, 10.513], [1.734, 9.412, 6.798], [8.813, 6.499, 3.272], [6.592, 10.287, 10.597], [4.11, 3.042, 3.532], [4.4, 1.143, 6.792], [3.505, 6.191, 7.373], [0.118, 0.621, 8.523]], "Zr": [[5.947, 9.147, 7.391], [1.832, 5.849, 0.116], [10.035, 0.931, 5.364], [9.874, 3.589, 9.282], [8.369, 4.19, 6.382], [6.606, 4.991, 9.177], [9.187, 8.978, 7.893], [8.875, 10.403, 2.44], [5.574, 2.184, 0.738], [7.599, 1.298, 8.082], [4.39, 7.589, 10.109], [1.705, 2.215, 0.664], [0.96, 9.67, 10.828], [3.676, 3.275, 9.092], [6.134, 5.554, 4.881], [6.849, 1.539, 4.563], [9.247, 2.74, 1.782], [5.491, 6.276, 1.765], [1.182, 3.561, 6.503]]}}, "structure_relaxed_by_dft": {"cubic_cell_side_angstrom": 10.9, "positions_angstrom": {"O": [[7.836, 3.398, 8.359], [2.779, 6.705, 9.318], [3.797, 10.279, 7.021], [3.719, 6.243, 0.789], [4.355, 5.586, 5.814], [6.34, 0.354, 6.456], [2.597, 7.744, 6.736], [7.45, 10.177, 8.731], [9.28, 0.858, 1.173], [4.654, 1.77, 5.029], [5.182, 0.034, 0.887], [0.67, 2.513, 8.38], [7.769, 9.505, 0.883], [7.429, 3.024, 1.161], [1.628, 10.098, 8.616], [9.23, 6.671, 1.402], [0.105, 5.368, 9.816], [0.839, 0.505, 6.605], [10.247, 9.904, 9.507], [4.673, 4.979, 8.457], [5.196, 8.359, 1.497], [8.305, 2.033, 6.144], [0.695, 2.496, 2.486], [5.426, 2.024, 8.113], [8.738, 1.508, 3.629], [9.778, 4.513, 3.085], [6.916, 5.379, 7.088], [2.265, 3.945, 10.483], [10.552, 3.135, 0.253], [6.713, 3.619, 4.958], [4.957, 7.442, 8.026], [5.38, 7.074, 3.641], [10.829, 2.69, 5.081], [5.743, 2.06, 2.87], [10.157, 4.281, 7.277], [3.49, 2.656, 1.843], [0.5, 7.585, 10.858], [2.248, 0.159, 1.428], [6.122, 6.471, 10.603], [4.383, 10.069, 3.377], [3.632, 1.798, 10.378], [7.863, 8.154, 3.362], [8.53, 5.059, 10.103], [10.618, 7.337, 3.725], [10.18, 10.208, 4.116], [8.76, 7.645, 9.332], [7.048, 10.553, 3.622], [6.813, 1.207, 10.214], [10.748, 9.536, 1.757], [0.914, 5.069, 5.163], [8.344, 5.825, 5.061], [5.307, 9.351, 9.537], [0.048, 8.648, 6.937], [5.566, 8.813, 5.423], [9.365, 1.567, 9.126], [1.434, 5.217, 2.088], [2.287, 4.753, 7.68], [7.195, 5.578, 2.769], [4.787, 4.733, 3.202], [9.387, 0.071, 7.189], [1.717, 9.596, 4.858], [0.853, 0.82, 10.363], [7.64, 8.344, 6.864], [2.995, 2.31, 7.222], [5.435, 3.733, 10.355], [2.273, 8.545, 2.44], [2.982, 8.983, 10.855], [2.468, 3.251, 4.455]], "Ta": [[3.613, 9.808, 1.655], [0.685, 8.887, 3.415], [5.917, 8.941, 3.652], [0.751, 4.19, 3.498], [9.686, 6.592, 10.508], [1.763, 9.428, 6.778], [8.822, 6.48, 3.288], [6.601, 10.269, 10.587], [4.108, 3.036, 3.529], [4.408, 1.14, 6.794], [3.499, 6.187, 7.368], [0.136, 0.634, 8.513]], "Zr": [[5.946, 9.142, 7.384], [1.826, 5.86, 0.115], [10.025, 0.934, 5.353], [9.865, 3.598, 9.282], [8.374, 4.173, 6.368], [6.601, 4.99, 9.154], [9.201, 8.974, 7.879], [8.862, 10.402, 2.433], [5.562, 2.186, 0.735], [7.587, 1.305, 8.092], [4.393, 7.588, 10.102], [1.689, 2.22, 0.674], [0.962, 9.664, 10.819], [3.655, 3.279, 9.092], [6.129, 5.552, 4.886], [6.839, 1.526, 4.562], [9.232, 2.743, 1.792], [5.488, 6.242, 1.753], [1.204, 3.525, 6.507]]}}, "run_times": ["melt and quench on the learned potential PET-MAD-S 1.6 (with VASP's single points, to correct its pressure), 6 runs (99 atoms): 3,166 to 7,457 s each on 4 vCPUs (AMD EPYC, Intel Xeon).", "r²SCAN+rVV10 relaxation in VASP, 6 runs (99 atoms): 291 to 1,037 s each on 16 vCPUs (AMD EPYC, Intel Xeon).", "r²SCAN response to a field in VASP, 4 runs (99 atoms): 1,394 to 2,929 s each on 16 vCPUs (AMD EPYC, Intel Xeon).", "r²SCAN+rVV10 force constants in VASP, 4 runs (99 atoms): 542 to 751 s each on 16 vCPUs (AMD EPYC, Intel Xeon).", "r²SCAN+rVV10 elastic constants in VASP, 6 runs (99 atoms): 784 to 1,230 s each on 16 vCPUs (AMD EPYC, Intel Xeon).", "HSE06 levels in VASP, 4 runs (99 atoms): 183 to 416 s each on 16 vCPUs (AMD EPYC, Intel Xeon).", "r²SCAN optical spectrum in VASP, 4 runs (99 atoms): 504 to 885 s each on 16 vCPUs (AMD EPYC, Intel Xeon)."]}